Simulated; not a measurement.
{"material": "amorphous Hf₅₈Ti₂₁Si₁₁Y₁₀ oxide", "nominal_atomic_percent": {"Hf": 19.66, "O": 66.1, "Si": 3.73, "Ti": 7.12, "Y": 3.39}, "how_its_cells_were_made": "The learned potential PET-MAD-S 1.6 cooled 6 melts of about 101 atoms (starting temperature 4000 to 4500 K) at 87 to 98 K/ps, with its pressure corrected to DFT's, to 45% of their starting temperature, and then to 300 K in a few ps. VASP, in r²SCAN+rVV10 without spin, then relaxed each glass's atoms and volume at 0 K. Springs kept the hot anions from pairing. So fast a quench leaves more disorder than a real glass has, and the composition may really crystallise or unmix.", "cells": 6, "density": {"method": "The volume that VASP's r²SCAN+rVV10 gave after the learned potential's quench.", "known_error": "It was 4% from the measured density (root mean square) in 45 oxide glasses and dense films.", "g_per_cm3": 7.18}, "thermal_conductivity": {"method": "Calculated by the harmonic theory of Allen and Feldman, in r²SCAN+rVV10 without spin, by our plane-wave PAW DFT code. That relaxed each cell's atoms again at its volume, to 0.003 eV/Å, and found its force constants by perturbation theory, at 500 eV and Γ. They were interpolated to 4×4×4 wavevectors, with the long-ranged forces of the Born charges. A mode's diffusivity sums its couplings to the others by the heat flux, and we gave that sum's delta function a Gaussian's standard deviation of 1.1 to 1.2 meV, which is four spacings of the lower half of the modes. The modes have Bose–Einstein statistics, and the structure is frozen at every temperature. Anharmonicity, the long free paths of sound waves, any electrons' heat and a film's interfaces are left out.", "known_error": "It usually reads low, and it failed its check on films. For about 55 bulk oxide glasses at room temperature, it gave a median 0.8 of the measured value, and 0.65 to 1.1 for eight in ten. About a quarter of those were measured as diffusivities, which we multiplied by our own heat capacities. For 19 oxide and nitride films the median was 0.8 too, but that range was 0.5 to 1.6, and it predicted the changes between one laboratory's films no better than assuming none. In–Zn and In–Ga–Zn oxides read 0.45 to 0.75, and no oxide of Hf or Zr could be checked. Other temperatures are nearly unchecked, and the cold values can be much lower still, as Si₃N₄'s was at 100 K.", "numerical_tests": "In tests on three to fourteen oxide cells each, other k-points, a higher cutoff or HSE06 moved the value at 300 K by under 2%. Twice the atoms moved Al₂O₃'s by 2%, and SiO₂'s by −1 ± 8%. VASP's force constants, with our own sum, agreed within 3% in two cells.", "cautions": ["Some of these results are doubtful; see the notes after them."], "at_300_k_w_per_m_k": 0.807, "its_standard_error_over_the_cells": 0.005, "by_cell_at_300_k_w_per_m_k": {"1": 0.808, "2": 0.82, "3": 0.803, "4": 0.803, "5": 0.79, "6": 0.819}, "thermal_diffusivity_at_300_k_mm2_per_s": 0.327, "by_temperature_w_per_m_k": {"100 K": 0.384, "150 K": 0.538, "200 K": 0.657, "250 K": 0.744, "300 K": 0.807, "400 K": 0.888, "500 K": 0.934, "600 K": 0.962}, "notes_on_the_results": {"cautions": ["In cells 4 and 6, some interpolated modes away from Γ are imaginary, and are left out."]}}, "minimum_thermal_conductivity": {"method": "Cahill and Pohl's formula, for comparison, with the speeds of sound from Voigt's averages of VASP's r²SCAN+rVV10 elastic constants. For those a learned potential proposed how the ions follow a strain.", "known_error": "For about 75 oxides and nitrides, the value at 300 K was a median 1.0 times the measured one, and 0.7 to 1.6 for eight in ten. Such cells' Young's moduli average about a fifth under the measured ones, so the speeds are probably a tenth low.", "longitudinal_and_transverse_speeds_km_per_s": [5.03, 2.58], "at_300_k_w_per_m_k": 0.95, "at_high_temperature_w_per_m_k": 1.1}, "thermodynamics": {"method": "Our harmonic sums over the same r²SCAN+rVV10 modes of our DFT code, at constant volume.", "known_error": "They weren't checked against measurements. They leave out anharmonicity, expansion, the glass transition and the configurational entropy.", "heat_capacity_j_per_g_k": {"100 K": 0.138, "150 K": 0.21, "200 K": 0.267, "250 K": 0.311, "300 K": 0.344, "400 K": 0.387, "500 K": 0.412, "600 K": 0.427}, "vibrational_entropy_at_300_k_j_per_k_and_mole_of_atoms": 18.9, "zero_point_energy_mev_per_atom": 72.9}, "vibrations": {"method": "Our sums over the same harmonic r²SCAN+rVV10 modes and Allen–Feldman diffusivities of our DFT code, with the cells pooled. A participation ratio is 1 where all atoms share a mode's energy equally.", "known_error": "They weren't checked against measurements. In four cells of various glasses, VASP's wavenumbers agreed within about 5 cm⁻¹ (root mean square). So small a cell describes the lowest band poorly, and overstates a localised mode's participation ratio.", "columns": ["per cent of the modes", "their mean diffusivity in mm²/s", "per cent of the conductivity at 300 K", "their mean participation ratio at Γ", "per cent of the infrared intensity at Γ, by the Born charges of every cell"], "by_wavenumber_per_cm": {"0 to 100": [8.3, 0.566, 19.5, 0.2, 0.9], "100 to 200": [17.7, 0.352, 24.9, 0.29, 4.7], "200 to 300": [15.4, 0.278, 15.8, 0.39, 13.6], "300 to 400": [14.2, 0.291, 13.7, 0.37, 18.8], "400 to 500": [13.5, 0.287, 11.1, 0.34, 20.1], "500 to 600": [11.3, 0.273, 7.5, 0.3, 16.3], "600 to 700": [7.2, 0.306, 4.4, 0.26, 9.1], "700 to 800": [5.7, 0.25, 2.2, 0.2, 5.5], "800 to 900": [3.7, 0.145, 0.7, 0.1, 4.9], "900 to 1000": [1.9, 0.093, 0.2, 0.06, 3.4], "1000 to 1100": [1.1, 0.083, 0.1, 0.04, 2.4], "1100 to 1200": [0.1, 0.034, 0.0, 0.02, 0.2]}}, "dielectric_response": {"method": "Perturbation theory in r²SCAN+rVV10 by our DFT code, on a shifted 2×2×2 mesh, with the ions' part from the harmonic modes at Γ. One soft mode can dominate that part in a cell, so these are medians over every cell.", "known_error": "These weren't themselves checked against measurements. In 356 oxide cells both constants were a median 2% above those of a method in VASP, whose static constant erred by about 25% against measured oxides. That one was 1.6 to 1.8 times too high for five of nine films with much La or Zr, and only 0.4 to 0.6 of the four highest measured constants, those of Nb₂O₅, SrTa₂O₆, LaLuO₃ and a bismuth borate.", "electronic_dielectric_constant": 4.25, "static_dielectric_constant": 19.5, "mean_born_charges_e": {"Hf": 4.99, "O": -2.39, "Si": 3.64, "Ti": 4.61, "Y": 4.0}}, "run_times": ["r²SCAN+rVV10 relaxation, perturbation theory with a field and Allen–Feldman sums in our DFT code, 6 runs (98 to 103 atoms): 679 to 944 s each on 16 vCPUs (AMD EPYC)."]}